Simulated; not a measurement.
{"formula": "Bi2Sb2Te3", "space_group": "R-3m", "property": "random alloy", "of": {"alloy": "(Bi1-xSbx)4Te3", "x": 0.5}, "method": {"name": "r²SCAN+rVV10 on a special quasirandom cell of 56 atoms, at 0 K and without the entropy of mixing", "program": "The DFT code, and icet 4.0 for the arrangement", "known_error": "We have no test on such alloys, and in our tests on seven alloys with a gap and no moments, whose interaction parameters were between 0 and 0.25 eV, those lay 0.03 eV from measured or fitted values on average, usually above."}, "notes": ["Neither end member was found to have moments, and the cell was calculated without spin.", "The distances are means over each shared site's 3 or 6 nearest atoms.", "Bi is spread evenly over 2 kinds of site, though real atoms may prefer one.", "The formation energy is relative to rhombohedral Bi, rhombohedral Sb and trigonal Te."], "structure": {"cell": {"a": 4.372, "c": 42.575}, "sites": [[{"Bi": 0.5, "Sb": 0.5}, "6c", 0, 0, 0.148], [{"Bi": 0.5, "Sb": 0.5}, "6c", 0, 0, 0.2867], ["Te", "3a", 0, 0, 0], ["Te", "6c", 0, 0, 0.4198]], "relaxed_in": "r²SCAN+rVV10", "starting_structure": "one between the relaxed Bi4Te3 and Sb4Te3, both begun in the structure of Bi4Te3, which is a measured one from the Crystallography Open Database"}, "values": {"mixing_energy_meV_per_atom": 5.1, "interaction_parameter_eV_per_shared_site": 0.035, "formation_energy_eV_per_atom": -0.139, "density_g_per_cm3": 7.38, "volume_Å3_per_atom": 33.57, "volume_above_vegards_law_percent": 0.5, "mean_nearest_neighbour_distances_Å": {"Bi–Bi": 3.06, "Bi–Sb": 2.99, "Bi–Te": 3.15, "Sb–Sb": 2.9, "Sb–Te": 3.1}}, "ground_state": {"method": "r²SCAN+rVV10", "program": "dft", "energy_above_hull_meV_per_atom": 52}, "notes_on_the_results": {"notes": ["Among measured and predicted phases the hull is of Bi2Te3 (R-3m) and Sb, and lies 47 meV per atom below the end members in this structure, from which the mixing energy is taken.", "The structure is the supercell's average, in Bi4Te3's symmetry, and the atoms lie up to 0.10 Å from its sites. A learned potential took the relaxation's first steps, and DFT finished it.", "Another structure of this formula, one from the Materials Project in space group R-3m, lies 43 meV per atom above the crystal."]}, "run_times": {"this_property": ["r²SCAN+rVV10 single point, 2 runs (7 atoms, 49 k-points, spin-polarised): 9 s each on 4 vCPUs (AMD EPYC).", "r²SCAN+rVV10 relaxation, 3 runs (7 atoms): from 6 s (49 k-points, 4 steps) to 19 s (100 k-points, 8 steps) on 4 vCPUs, summing to 37 s.", "r²SCAN+rVV10 relaxation (7 atoms, 169 k-points, 7 steps): 9 s on 16 vCPUs (AMD EPYC).", "r²SCAN+rVV10 single point with band energies, 5 runs (7 atoms, 98 k-points): from 8 s (bands at 35 k-points) to 15 s (bands at 60 k-points) on 4 vCPUs (AMD EPYC), summing to 54 s.", "r²SCAN+rVV10 single point with band energies (7 atoms, 98 k-points, bands at 341 k-points): 11 s on 16 vCPUs (AMD EPYC).", "r²SCAN+rVV10 single point with density of states (7 atoms, 100 k-points, 800-point k-mesh for the density of states): 6 s on 16 vCPUs (AMD EPYC).", "r²SCAN+rVV10+SOC single point with density of states (7 atoms, 100 k-points, 800-point k-mesh for the density of states): 55 s on 16 vCPUs (AMD EPYC).", "r²SCAN+rVV10+SOC single point with band energies (7 atoms, 100 k-points, bands at 9 k-points): 8 s on 16 vCPUs (AMD EPYC).", "The learned potential PET-MAD, first guess at the structure, which DFT may not use (7 atoms): 11 s on 4 vCPUs (AMD EPYC).", "r²SCAN+rVV10 single point (7 atoms, 49 k-points, spin-polarised): 6 s on 4 vCPUs (Intel Xeon).", "r²SCAN+rVV10 single point (56 atoms, 60 k-points): 3.3 min on 16 vCPUs (Intel Xeon).", "r²SCAN+rVV10 relaxation, 2 runs (7 atoms, 100 k-points): 7 s (2 steps) and 35 s (8 steps) on 4 vCPUs (Intel Xeon).", "r²SCAN+rVV10 relaxation, 2 runs: 15 s (7 atoms, 196 k-points, 8 steps) and 7.0 min (56 atoms, 36 k-points, 7 steps) on 16 vCPUs (Intel Xeon).", "r²SCAN+rVV10 single point with band energies, 6 runs: from 10 s (7 atoms, 98 k-points, bands at 89 k-points) to 10 min (56 atoms, 18 k-points, bands at 90 k-points) on 16 vCPUs (Intel Xeon), summing to 32 min.", "r²SCAN+rVV10 single point with band energies, 3 runs (7 atoms, 98 k-points): from 9 s (bands at 41 k-points) to 12 s (bands at 50 k-points) on 4 vCPUs (Intel Xeon), summing to 33 s.", "The learned potential PET-MAD, relaxations of the shaken end members, with the choice of their supercell, 2 runs: 23 s (56 atoms) and 26 s (84 atoms) on 4 vCPUs (Intel Xeon).", "HSE06 single point with band energies, 2 runs (7 atoms, 100 k-points, bands at 6 k-points): 25 to 63 s each on 16 vCPUs.", "icet and the learned potential PET-MAD, search for a special quasirandom structure, and its relaxation to start DFT from (56 atoms): 1.9 min on 4 vCPUs (AMD EPYC).", "Together these used 13 vCPU-hours.", "Of these, the runs added for a random alloy's supercell (methods run: r²SCAN+rVV10, a learned potential, HSE06) used 12 vCPU-hours.", "A calculation may also rest on runs that weren't added for it.", "Its runs, timed or not, include those on its pure end members."]}}